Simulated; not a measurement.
{"formula": "BiCuO2", "space_group": "P2_1/m", "property": "Seebeck coefficient against doping and temperature", "of": {"carriers": "holes"}, "method": {"name": "Boltzmann equation at a constant relaxation time, on r²SCAN's bands with spin–orbit coupling and without rVV10", "program": "The DFT code and BoltzTraP2 26.3.1", "known_error": "In our tests on 18 doped crystals with gaps under 1 eV in r²SCAN, it missed 76 measured coefficients by 24 μV/K in the median, and nine in ten by under 100."}, "notes": ["BoltzTraP2 interpolated the bands from 405 k-points that symmetry leaves distinct, and misses further points near the edges by about 2 meV.", "Each mass is that of one parabolic band with as many holes and the same conductivity or Seebeck coefficient. Those are of the holes alone, and count the undoped crystal's own among them.", "The values without an axis are for grains of all orientations side by side. In so low a symmetry the axes are the conductivity's principal ones, which are found anew at each doping and temperature.", "While one sign of carrier conducts, the coefficient depends on how the relaxation time changes with energy, and not on its length. The second set of values has scattering in proportion to the density of states, which in doped crystals missed measurements by more, nearly always falling short, and sometimes had the wrong sign.", "Doping only moves the Fermi level in the static crystal's bands, which is crude at 10²¹ per cm³. Phonon drag and polarons are left out, and whether the crystal can be so doped or so heated isn't calculated.", "The remaining notes are on the crystal's structure and ground state.", "r²SCAN binds monovalent Cu in oxides too weakly against divalent Cu and the metal, by about 0.1 eV for each Cu atom in our test against measurement. So it makes Cu₂O unstable against CuO and Cu, though the real one is stable.", "r²SCAN+rVV10 puts Cu's and Ag's filled d levels too high, so such a compound's gap is typically 0.8 to 1.5 eV too narrow, and can close."], "caution": "Some of these results are doubtful; see the notes after them.", "values": {"net_doping_per_cm3": [1e+18, 1e+19, 1e+20, 1e+21], "seebeck_coefficient_microvolt_per_K": {"300 K": [663, 465, 273, 119], "600 K": [769, 572, 376, 190], "900 K": [-3, 590, 420, 226]}, "seebeck_coefficient_with_scattering_by_density_of_states_microvolt_per_K": {"300 K": [584, 387, 196, 48], "600 K": [650, 496, 301, 127], "900 K": [-556, 99, 359, 181]}, "seebeck_coefficient_by_axis_microvolt_per_K": {"best conducting": {"300 K": [663, 466, 275, 128], "600 K": [778, 580, 384, 199], "900 K": [249, 609, 425, 230]}, "second": {"300 K": [655, 457, 263, 95], "600 K": [738, 542, 345, 156], "900 K": [-278, 555, 392, 199]}, "third": {"300 K": [690, 492, 300, 144], "600 K": [798, 606, 409, 221], "900 K": [-86, 569, 450, 254]}}, "conductivity_over_relaxation_time_1e18_per_ohm_m_s": {"300 K": [0.016, 0.16, 1.5, 13], "600 K": [0.012, 0.12, 1.2, 10], "900 K": [0.027, 0.096, 0.94, 8.8]}, "conductivity_over_relaxation_time_by_axis_1e18_per_ohm_m_s": {"best conducting": {"300 K": [0.027, 0.27, 2.6, 22], "600 K": [0.021, 0.21, 2.0, 19], "900 K": [0.036, 0.17, 1.7, 16]}, "second": {"300 K": [0.016, 0.16, 1.6, 12], "600 K": [0.01, 0.1, 1.0, 8.3], "900 K": [0.027, 0.073, 0.7, 6.2]}, "third": {"300 K": [0.0043, 0.043, 0.43, 4.3], "600 K": [0.0042, 0.041, 0.41, 4.1], "900 K": [0.018, 0.041, 0.39, 3.8]}}, "undoped_seebeck_coefficient_microvolt_per_K": {"600 K": -504, "900 K": -370}, "undoped_seebeck_coefficient_with_scattering_by_density_of_states_microvolt_per_K": {"600 K": -788, "900 K": -523}, "undoped_seebeck_coefficient_by_axis_microvolt_per_K": {"best conducting": {"600 K": -703, "900 K": -501}, "second": {"600 K": -257, "900 K": -205}, "third": {"600 K": -523, "900 K": -385}}, "undoped_conductivity_over_relaxation_time_1e18_per_ohm_m_s": {"600 K": 0.00094, "900 K": 0.037}, "undoped_conductivity_over_relaxation_time_by_axis_1e18_per_ohm_m_s": {"best conducting": {"600 K": 0.0012, "900 K": 0.046}, "second": {"600 K": 0.00098, "900 K": 0.039}, "third": {"600 K": 0.00068, "900 K": 0.026}}, "undoped_carriers_of_each_sign_per_cm3": {"600 K": 1.4e+16, "900 K": 6.1e+17}, "fermi_level_below_the_valence_band_top_eV": {"300 K": [-0.13, -0.07, -0.01, 0.08], "600 K": [-0.34, -0.22, -0.1, 0.04], "900 K": [-0.54, -0.38, -0.21, -0.01]}, "conductivity_mass_in_electron_masses": {"300 K": [1.8, 1.8, 1.8, 2.2], "600 K": [2.4, 2.4, 2.4, 2.7], "900 K": [3.0, 3.0, 3.0, 3.2]}, "seebeck_mass_in_electron_masses": {"300 K": [3.7, 3.7, 3.8, 4.5], "600 K": [4.3, 4.3, 4.3, 4.4], "900 K": [4.1, 4.1, 4.1, 4.0]}, "highest_power_factor_over_relaxation_time_1e10_W_per_m_K2_s": {"300 K": 18, "600 K": 38, "900 K": 45}, "doping_at_that_power_factor_per_cm3": {"300 K": 1e+21, "600 K": 1e+21, "900 K": 1e+21}, "seebeck_coefficient_at_that_power_factor_microvolt_per_K": {"300 K": 121, "600 K": 190, "900 K": 226}, "gap_of_these_bands_eV": 0.94}, "structure": {"cell": {"a": 6.019, "b": 3.559, "c": 6.624, "beta": 117.71}, "sites": [["Bi", "2e", 0.0864, 0.25, 0.2723], ["Cu", "2e", 0.4667, 0.25, 0.8393], ["O", "2e", 0.1248, 0.25, 0.6964], ["O", "2e", 0.7994, 0.25, 0.9205]], "relaxed_in": "r²SCAN+rVV10", "starting_structure": "a calculated one from the Materials Project"}, "ground_state": {"method": "r²SCAN+rVV10", "program": "dft", "energy_above_hull_meV_per_atom": 63, "magnetic_order": "none"}, "notes_on_the_results": {"notes": ["The undoped crystal's own electrons and holes change the coefficient by 10 μV/K or more up to 10¹⁹ per cm³ at 900 K, and the second set's often at heavier doping and lower temperature too. Those values, of which some even have their sign reversed, hang on the gap, and on giving electrons and holes the same relaxation time. r²SCAN usually makes a gap too narrow. HSE06 gives these bands a gap of 1.75 eV.", "The bands have a gap of 0.94 eV, against a gap of 1.02 eV without spin–orbit coupling.", "Within 0.3 eV of their top, the valence bands have maxima at a point near k = (0.5, 0.35, −0.5) (2 valleys). Here k is in the reciprocal axes of the conventional cell. Valleys with a barrier of under 15 meV between them count as one.", "The undoped values hang on the gap, and the coefficient above all on the assumption that electrons and holes have the same relaxation time. At 600 K they hold only for a perfect crystal, since a real one's defects can outnumber so few carriers. At 600 K the coefficient can be tens of μV/K off, since the sums count no state over 18 kT from the Fermi level. At 300 K the gap is too wide for the sums to give them.", "The highest power factor is sought among the dopings of 10¹⁷ to 10²¹ per cm³ that give the coefficient the carriers' own sign, and leave the Fermi level within 0.5 eV of the gap. At 600 and 900 K it is still rising at one of those limits.", "The remaining notes are on the crystal's structure and ground state.", "Learned potentials relaxed some other structures of this formula and put them higher, and DFT didn't calculate them, so one may still be lower."]}, "run_times": {"this_property": ["r²SCAN single point, 2 runs (8 atoms): 7 s (80 k-points) and 12 s (288 k-points) on 4 vCPUs (AMD EPYC).", "r²SCAN single point with band energies, 3 runs (8 atoms, 80 k-points): from 9 s (bands at 42 k-points) to 17 s (bands at 153 k-points) on 4 vCPUs (AMD EPYC), summing to 35 s.", "r²SCAN+SOC single point with band energies, 3 runs (8 atoms, 80 k-points): from 11 s (bands at 47 k-points) to 27 s (bands at 307 k-points) on 16 vCPUs (AMD EPYC), summing to 53 s.", "BoltzTraP2, band interpolation and Boltzmann transport (8 atoms, 8 bands, 405 irreducible k-points): 6 s on 4 vCPUs (AMD EPYC).", "BoltzTraP2, band interpolation and search for valleys (8 atoms, 8 bands, 405 irreducible k-points): 5 s on 4 vCPUs (AMD EPYC).", "Together these used 18 vCPU-minutes."]}}